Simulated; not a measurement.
{"formula": "K2CaMgAs2", "space_group": "P-4m2", "property": "orbital make-up of the electronic states", "method": {"name": "r²SCAN+rVV10, with Löwdin's projections of the states", "program": "our DFT code", "known_error": "In our tests on 61 crystals, our DFT code and VASP agreed within 0.05 eV on a centre and 1 point on a share nine times in ten, but another choice of orbitals often changes a share by 10 to 60% of itself, and typically moves a centre by 0.1 eV, or by 0.3 for an early metal's d and 0.7 for a metal's p."}, "notes": ["Our DFT code projects the states on free atoms' orbitals, made orthogonal by Löwdin's method, and our own script averages over energy, so counts and shares are approximate.", "A shell's centre is the mean energy of the middle 80% of its filled states, over all its element's atoms, and its marks are the means around their 10% and 90% points. Its count includes its share of the bonds, so a formally empty shell has one too.", "Energies are from the valence-band top, and states are counted down to −17 eV. A shell may have gaps between its marks, so its centre is a mean and needn't be a level. Weight in a distant band can pull a mark far out, and the centre too.", "The shares of the highest filled and the lowest empty state are means over any states that are degenerate with them. Those within 0.3 eV can differ, since a flatter band nearby can outweigh that state.", "The empty d shell of Ca is projected on for the shares, and not for the counts.", "The d shell of Ca is wide enough to take in part of the neighbours' states, so its weight in the filled states can be too high.", "The remaining notes are on the crystal's structure and ground state.", "The gap in r²SCAN+rVV10 is typically 20 to 30% too narrow, by our tests."], "caution": "Some of these results are doubtful; see the notes after them.", "structure": {"cell": {"a": 4.778, "c": 7.714}, "sites": [["K", "2g", 0, 0.5, 0.3661], ["Ca", "1a", 0, 0, 0], ["Mg", "1b", 0.5, 0.5, 0], ["As", "2g", 0, 0.5, 0.8021]], "relaxed_in": "r²SCAN+rVV10", "starting_structure": "a calculated one from the Open Quantum Materials Database"}, "values": {"filled_shells": {"K 3p": {"electrons_per_atom": 6.0, "centre_eV": -14.13, "lower_mark_eV": -14.2, "upper_mark_eV": -14.0}, "As 4s": {"electrons_per_atom": 1.8, "centre_eV": -8.91, "lower_mark_eV": -9.2, "upper_mark_eV": -8.1}, "As 4p": {"electrons_per_atom": 4.9, "centre_eV": -0.73, "lower_mark_eV": -2.1, "upper_mark_eV": -0.1}}, "shares_within_0.3_eV_of_the_valence_band_top_percent": {"As 4p": 85, "Ca 3d": 11, "the rest": 5}, "shares_within_0.3_eV_of_the_conduction_band_bottom_percent": {"As 4s": 26, "As 4p": 7, "Ca 3d": 2, "the rest": 66}, "shares_of_the_highest_filled_state_percent": {"As 4p": 88, "Ca 3d": 9, "the rest": 3}, "shares_of_the_lowest_empty_state_percent": {"As 4s": 28, "As 4p": 2, "the rest": 69}}, "ground_state": {"method": "r²SCAN+rVV10", "program": "our DFT code", "energy_above_hull_meV_per_atom": 15, "magnetic_order": "none"}, "notes_on_the_results": {"notes": ["The highest energy at which K 3p holds most of the states is −14.01 eV, and the next band begins 4.55 eV above that.", "The rest of the states lies in shells that aren't named, such as most elements' outer s, or in no orbital, as between the atoms. At the conduction-band bottom it is so large that the named shells are a poor description. Most metals' empty p shells aren't projected on, so their neighbours' counts and shares take in part of that weight."]}, "run_times": {"this_property": ["Our DFT code, r²SCAN+rVV10 single point with density of states, 2 runs (6 atoms, 144 k-points, 1,152-point k-mesh for the density of states): 15 to 26 s each on 16 vCPUs (Intel Xeon).", "Of these, the runs added for the analysis of the shells (methods run: r²SCAN+rVV10) used 4.0 vCPU-minutes.", "Of these, the runs added for the analysis of the band edges (methods run: r²SCAN+rVV10) used 6.9 vCPU-minutes.", "A calculation may also rest on runs that weren't added for it."]}}